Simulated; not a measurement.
{"formula": "Sc4RhGa2Al", "space_group": "R-3m", "property": "Bader charges", "method": {"name": "r²SCAN, with Bader's analysis of the density", "program": "our DFT code", "known_error": "In our tests on over 100 crystals, our DFT code's and VASP's mean charges of an element differed by 0.01 e in the median, and by about 0.3 e at most, in perchlorates, where our DFT code's match a calculation with all the electrons."}, "notes": ["Sites are numbered by element in the order of the structure's list, and are given only where an element's atoms differ by 0.05 e or more.", "A Bader charge is not an oxidation state: in a salt it's usually smaller, and in an alloy it also counts how the atoms share the space.", "Our own script averages the atoms' charges, and gives any maximum of the density on a bond between two like atoms of a non-metal or metalloid to those atoms.", "Electrons between the atoms, as in an electride, count as an atom's unless the density has a maximum there."], "values": {"mean_charges_e": {"Sc": 1.44, "Rh": -2.01, "Ga": -1.32, "Al": -1.13}, "charges_of_unlike_sites_e": {"Sc1": 1.39, "Sc2": 1.49}, "mean_basin_volumes_Å3": {"Sc": 11.6, "Rh": 27.1, "Ga": 24.1, "Al": 24.8}}, "structure": {"cell": {"a": 4.704, "c": 22.951}, "sites": [["Sc", "6c", 0, 0, 0.1203], ["Sc", "6c", 0, 0, 0.3717], ["Rh", "3a", 0, 0, 0], ["Ga", "6c", 0, 0, 0.2484], ["Al", "3b", 0, 0, 0.5]], "relaxed_in": "r²SCAN", "starting_structure": "a calculated one from the Alexandria database"}, "ground_state": {"method": "r²SCAN", "program": "our DFT code", "energy_above_hull_meV_per_atom": 96, "magnetic_order": "none"}, "run_times": {"this_property": ["Our DFT code, r²SCAN single point with Bader charges (8 atoms, 784 k-points): 16 s on 4 vCPUs (AMD EPYC)."]}}